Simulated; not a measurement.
{"formula": "Pb2CdUS6", "space_group": "R3", "property": "effective masses", "method": {"name": "r²SCAN+rVV10 without spin–orbit coupling or phonons, as the bare bands' conductivity masses, averaged over each edge's carriers at 300 K", "program": "The DFT code and BoltzTraP2 26.3.1"}, "notes": ["A carrier's mass is the harmonic mean over directions.", "The distance to the next band is the least at one k-point, among the states within 0.1 eV of the edge.", "A density-of-states mass gives the effective density of states at 300 K, and can lie under the conductivity mass where a band isn't parabolic.", "Values are capped at 50 mₑ. A heavier mass is only rough, and the interpolation's noise can make it far too light.", "In reality an actinide's 5f bands are much changed by spin–orbit coupling and by correlation, which are left out, so the figures for any edge that is made of them are only a rough guide.", "Coordinates of k are in the reciprocal axes of the conventional cell.", "The remaining notes are on the crystal's structure and ground state.", "The ground state's two gaps alone don't show whether spin–orbit coupling has inverted the bands.", "Without spin–orbit coupling, the gap in r²SCAN+rVV10 of a compound of Pb, Bi or Po can be far wider than the real one, as it is in PbTe and Bi₂Te₃.", "With spin–orbit coupling a gap in r²SCAN+rVV10 is usually too narrow, unless the bands are inverted, so it needn't be nearer the real one than the gap without."], "caution": "Some of these results are doubtful; see the notes after them.", "values": {"electron_mass_mₑ": "over 50", "electron_masses_by_direction_mₑ": {"in the ab plane": "over 50", "along c": "over 50"}, "electron_density_of_states_mass_mₑ": 33, "effective_density_of_conduction_states_at_300_K_per_cm3": 4.7e+21, "conduction_bottom_at": "near k = (0.01, 0.36, 1.44)", "distance_to_the_next_conduction_band_eV": 0.21, "hole_mass_mₑ": 3.6, "hole_masses_by_direction_mₑ": {"in the ab plane": 2.7, "along c": 12}, "hole_density_of_states_mass_mₑ": 12, "effective_density_of_valence_states_at_300_K_per_cm3": 1e+21, "valence_top_at": "near k = (0.06, 0.17, 0.22)", "distance_to_the_next_valence_band_eV": 0.14}, "structure": {"cell": {"a": 7.066, "c": 17.575}, "sites": [["Pb", "3a", 0, 0, 0], ["Pb", "3a", 0, 0, 0.492], ["Cd", "3a", 0, 0, 0.2137], ["U", "3a", 0, 0, 0.705], ["S", "9b", 0.0007, 0.4043, 0.4483], ["S", "9b", 0.072, 0.7126, 0.2818]], "relaxed_in": "r²SCAN+rVV10", "starting_structure": "a calculated one from the Alexandria database"}, "ground_state": {"method": "r²SCAN+rVV10", "program": "dft", "energy_above_hull_meV_per_atom": 87, "magnetic_order": "none"}, "notes_on_the_results": {"notes": ["Electrons, whose edge lies at a point near k = (0.01, 0.36, 1.44): 180 mₑ in the ab plane and 84 along c, with a harmonic mean of 130. Their density-of-states mass, with all bands and valleys, is 32.6 mₑ. At the edge's own wavevector, the next band lies 0.22 eV higher. Among the states within 0.1 eV of the edge, that vertical distance falls to about 0.21 eV.", "HSE06 puts the conduction bottom at zone-boundary point k = (0, 0, 1.5), so the electrons' masses may differ from these.", "HSE06 puts the valence top near k = (0.3, −0.07, 1.28), so the holes' masses may differ from these."], "on_the_method": {"known_error": "We have no test on bands as narrow as its electrons' and holes', whose masses depend strongly on the functional, and whose real carriers often hop as small polarons."}}, "run_times": {"this_property": ["r²SCAN+rVV10 single point with band energies, 2 runs (10 atoms, 50 k-points): 12 s (bands at 2 k-points) and 22 s (bands at 40 k-points) on 4 vCPUs (Intel Xeon).", "r²SCAN+rVV10 single point with band energies, 4 runs (10 atoms, 50 k-points): from 14 s (bands at 268 k-points) to 41 s (bands at 320 k-points) on 16 vCPUs, summing to 1.8 min.", "BoltzTraP2, band interpolation and Boltzmann transport (10 atoms, 8 bands, 549 irreducible k-points): 8 s on 4 vCPUs (AMD EPYC).", "Together these used 31 vCPU-minutes."]}}